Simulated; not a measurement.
{"formula": "SrAu10Zn2", "space_group": "Fmmm", "property": "Mössbauer parameters", "of": {"nucleus": "197Au"}, "method": {"name": "r²SCAN", "program": "dft", "known_error": "Those of linear gold(I) were 11 to 38% too small, and those of square-planar gold(III) up to 1.9 mm/s off, most of all where the measured one is near zero."}, "notes": ["Spin–orbit coupling is left out, which can move the gradients at and beside Au. In our tests it moved some heavy elements' by next to nothing, and Bi's in Bi₂Se₃ by over half.", "Where the asymmetry is near 1, the signs and Vzz's axis say little."], "structure": {"cell": {"a": 5.486, "b": 12.717, "c": 13.972}, "sites": [["Sr", "4a", 0, 0, 0], ["Au", "8e", 0.25, 0.25, 0], ["Au", "16m", 0, 0.1105, 0.3794], ["Au", "16m", 0, 0.166, 0.174], ["Zn", "8d", 0.25, 0, 0.25]], "relaxed_in": "r²SCAN", "starting_structure": "a calculated one from the Alexandria database"}, "values": {"sites": {"Au1": {"isomer_shift_mm_per_s": null, "quadrupole_splitting_mm_per_s": 2.5, "Vzz_1e21_V_per_m2": 20.6, "asymmetry": 0.98}, "Au2": {"isomer_shift_mm_per_s": null, "quadrupole_splitting_mm_per_s": -1.68, "Vzz_1e21_V_per_m2": -15.4, "asymmetry": 0.39, "Vzz_axis": "at 36° to its shortest bond (to Zn)"}, "Au3": {"isomer_shift_mm_per_s": null, "quadrupole_splitting_mm_per_s": 1.41, "Vzz_1e21_V_per_m2": 12.6, "asymmetry": 0.59, "Vzz_axis": "towards a neighbouring Au"}}}, "ground_state": {"method": "r²SCAN", "program": "dft", "energy_above_hull_meV_per_atom": 19, "magnetic_order": "none"}, "notes_on_the_results": {"notes": ["The parameters are for atoms at rest. Velocities are for the γ ray of 77.3 keV. The splitting has the sign of eQVzz, for the ground level's tabulated quadrupole moment Q of +547 mb (Stone, IAEA, INDC(NDS)-0833, 2021). A site's number counts its element's sites in the structure's order.", "At Au1 the isomer shift comes out as +0.73 mm/s.", "At Au1 the asymmetry is so near 1 that the quadrupole splitting and Vzz have no sign.", "At Au2 the isomer shift comes out as +1.22 mm/s.", "At Au3 the isomer shift comes out as +1.24 mm/s.", "By Löwdin's projections in the DFT code, Au1's d orbitals hold 9.74 electrons, and dxy + dx²−y² − (dxz + dyz)/2 − dz² is −0.01, with z along the axis of Vzz; Au2's d orbitals hold 9.76 electrons, and dxy + dx²−y² − (dxz + dyz)/2 − dz² is +0.03, with z along the axis of Vzz; Au3's d orbitals hold 9.80 electrons, and dxy + dx²−y² − (dxz + dyz)/2 − dz² is 0.00, with z along the axis of Vzz. These counts move charge from anions to cations, so they compare only between sites with like neighbours, and to about 0.03 electron. A positive imbalance makes Vzz more positive, but uneven p orbitals, which aren't counted, often outweigh it.", "The isomer shift is against a source in Pt, from the density at the nucleus by a straight line that is fitted to the measured shifts of 12 sites. It misses those by nearly a fifth of their range, so the shift isn't given as a value."]}, "run_times": {"this_property": ["r²SCAN single point with electric field gradients (13 atoms, 864 k-points): 98 s on 4 vCPUs (Intel Xeon).", "r²SCAN single point with electric field gradients on a coarser k-mesh as a check (13 atoms, 384 k-points): 85 s on 4 vCPUs (Intel Xeon).", "r²SCAN single point (13 atoms, 384 k-points): 15 s on 16 vCPUs (AMD EPYC).", "Together these used 16 vCPU-minutes."]}}